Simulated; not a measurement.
{"formula": "Mg2TeS", "space_group": "P3m1", "property": "spin–orbit splittings at the band edges", "method": {"name": "r²SCAN with spin–orbit coupling", "program": "dft", "known_error": "In our tests on 11 semiconductors with no atom heavier than tellurium, r²SCAN's split-off energies were typically 5% under the measured ones (in Carrier and Wei, arXiv:cond-mat/0403409), while its gaps are usually too narrow, and its spin splittings have had only one test against measurement (Sakano et al., arXiv:1205.3005)."}, "notes": ["The bands, and so the gap, were made self-consistent with spin–orbit coupling, with no atom moved.", "The remaining notes are on the crystal's structure and ground state.", "The gap in r²SCAN+rVV10 is typically 20 to 30% too narrow, by our tests.", "With spin–orbit coupling a gap in r²SCAN+rVV10 is usually too narrow, so it needn't be nearer the real one than the gap without."], "caution": "The crystal's structure or ground state is in some doubt; see the notes after the results.", "structure": {"cell": {"a": 4.275, "c": 6.96}, "sites": [["Mg", "1a", 0, 0, 0], ["Mg", "1b", "1/3", "2/3", 0.4371], ["Te", "1a", 0, 0, 0.5984], ["S", "1b", "1/3", "2/3", 0.0867]], "relaxed_in": "r²SCAN+rVV10", "starting_structure": "a calculated one from the Open Quantum Materials Database"}, "values": {"r²SCAN_gap_without_the_coupling_eV": 2.16, "r²SCAN_gap_with_the_coupling_eV": 1.89, "valence_top_at": "Γ", "conduction_bottom_at": "Γ", "valence_spin_splitting_meV": 0, "valence_spin_splitting_coefficient_α_eV_Å": "under 0.05", "conduction_spin_splitting_meV": 0, "conduction_spin_splitting_coefficient_α_eV_Å": "under 0.05"}, "ground_state": {"method": "r²SCAN+rVV10", "program": "dft", "energy_above_hull_meV_per_atom": 91, "magnetic_order": "none"}, "notes_on_the_results": {"notes": ["Without the coupling, neither edge is a threefold level that lies clear of the other bands, so no split-off energy is given.", "Spins at the valence edge: the band's two branches lie within 1 meV of each other. Near Γ they have no splitting that is linear in k, or one with a coefficient under 0.05 eV Å.", "Spins at the conduction edge: the band's two branches lie within 1 meV of each other. Near Γ they have no splitting that is linear in k, or one with a coefficient under 0.05 eV Å.", "The remaining notes are on the crystal's structure and ground state.", "Another structure of this formula, one from Alexandria in space group I-42d, lies 35 meV per atom below the crystal."]}, "run_times": {"this_property": ["r²SCAN single point, 2 runs (4 atoms): 9 s (108 k-points) and 10 s (450 k-points) on 4 vCPUs (AMD EPYC).", "r²SCAN single point with band energies, 2 runs (4 atoms, 108 k-points): 6 s (bands at 3 k-points) and 11 s (bands at 69 k-points) on 4 vCPUs (AMD EPYC).", "r²SCAN+SOC single point with band energies (4 atoms, 108 k-points, with a search for the band edges over many further k-points): 9 s on 16 vCPUs (AMD EPYC).", "Together these used 4.8 vCPU-minutes."]}}